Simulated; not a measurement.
{"formula": "Mg2CdZnS4", "space_group": "I-42m", "property": "point defect", "of": {"defect": "Cd vacancy"}, "method": {"name": "HSE06 supercell at one k-point, with the atoms held where r²SCAN left them after a search in PBEsol, and corrected for its size", "program": "VASP 6.6.1, with our DFT code for the band gap and the permittivities, and pydefect 0.10.1 for the correction", "known_error": "This sort of defect wasn't checked systematically, but donors' levels deeper than 0.1 eV were 0.3 eV from measured ones on average, and anion vacancies' 0.5 eV; it binds localised holes less deeply than our study in r²SCAN, by up to 2 eV in the widest gaps."}, "notes": ["Charges from +4 to −2 were calculated, in a supercell of 48 atoms whose images lie 10.6 Å apart. There, at one mean-value k-point, away from Γ, VASP relaxed 34 defect structures with PBEsol, and then, with r²SCAN, the best at each charge that the defect held. A relaxation stops, often at its first step in the second functional, once it is predicted to gain under 4 meV more in the first or 8 meV in the second, and that gain is counted. One that runs out of steps may have up to 50 meV left. The size correction (after Kumagai and Oba) uses a static permittivity of 7.4 to 7.5 by axis.", "At a charge of 0 or above, the vacancy's holes can bond the anions around it in many ways. So further starting structures brought those anions together, or moved one towards the empty site. The most promising new structures, if any, were also relaxed in r²SCAN, and count where it finds them clearly lower. A still lower one isn't ruled out.", "Only the nearest neighbours are listed, so longer bonds may be left out.", "The remaining notes are on the crystal's structure and ground state.", "The gap in r²SCAN is typically 20 to 30% too narrow, by our tests."], "caution": "Some of these results are doubtful; see the notes after them.", "values": {"host_band_gap_eV": 3.46, "stable_charges": [2, 0, -2], "further_charges_may_be_stable": true, "transition_levels": [{"charges": "+2/0", "above_valence_band_eV": 1.02, "below_conduction_band_eV": 2.43}, {"charges": "0/-2", "above_valence_band_eV": 1.46, "below_conduction_band_eV": 2.0}]}, "structure": {"cell": {"a": 5.669, "c": 11.184}, "sites": [["Mg", "4d", 0, 0.5, 0.25], ["Cd", "2a", 0, 0, 0], ["Zn", "2b", 0, 0, 0.5], ["S", "8i", 0.2348, 0.2348, 0.3748]], "relaxed_in": "r²SCAN", "starting_structure": "a calculated one from the Alexandria database"}, "ground_state": {"method": "r²SCAN", "program": "our DFT code", "energy_above_hull_meV_per_atom": 22, "magnetic_order": "none"}, "notes_on_the_results": {"notes": ["VASP then ran HSE06 on seven of the defect's structures and on the perfect cell, with the atoms held. Those are the states that were stable in r²SCAN or might become so, and the hybrid hasn't tested any other charge. The valence-band top is the perfect cell's highest level, moved by r²SCAN's step from its k-point to the true top, and the gap of 3.5 eV is HSE06's by our DFT code.", "As the Fermi level rises through the gap, the defect's charge goes from +2 to 0, then −2. (+2/0) lies 1.02 eV above the valence-band top and 2.43 eV below the conduction-band bottom. It takes more than one electron at once, and there the charge +1 lies at most 1.02 eV higher (which is what a free hole adds to the charge of 0), so the size of any negative U isn't known. (0/−2) lies 1.46 eV above the valence-band top and 2.00 eV below the conduction-band bottom. It takes more than one electron at once, but there the charge −1 lies 0.06 eV higher, so near that a negative U isn't shown.", "Counting from the valence-band top, the study from r²SCAN's energies, in the same gap, has (+2/−1) unsettled at 0.90 eV; (−1/−2) at 1.91 eV. That study's energy at a charge of −1 isn't plain r²SCAN's, whose self-interaction tends to spread a carrier. The trapped hole's energy is taken from its orbital, as calculated in the same structure without that carrier.", "At a charge of −2, its 4 nearest S (at first 2.55 Å away) move about 0.05 Å inwards. At a charge of 0, one S atom nearby moves 1.1 Å towards the site, and then has 1 S at 2.12 Å and 2 Mg at 2.47 to 2.50 Å, while one other S atom moves 1.1 Å towards the site. At a charge of +2, one S atom nearby moves 2.6 Å, into the empty site, and then has 2 S at 2.10 Å.", "With self-interaction taken out, the study in r²SCAN traps a hole 1.91 eV from the valence-band top, at a charge of −1. Methods can differ by half an eV or more on such a carrier, even on one structure.", "HSE06 often makes so wide a gap too narrow, by a few tenths of an eV or, in the widest, by over 2 eV, so levels may lie further from one edge or both than is given, and one just inside the true gap may be missed."]}, "run_times": {"this_property": ["Our DFT code, r²SCAN single point (8 atoms, 75 k-points): 8 s on 4 vCPUs (AMD EPYC).", "Our DFT code, HSE06 single point (8 atoms, 75 k-points): 28 s on 16 vCPUs (AMD EPYC).", "Our DFT code, r²SCAN single point with band energies (8 atoms, 5×5×5 k-mesh, bands at 4 k-points): 10 s on 4 vCPUs (AMD EPYC).", "Our DFT code, r²SCAN DFPT Γ-point phonons, permittivity and Born charges with their ground state (8 atoms, 75 k-points, further k-points of its own for the field's response): 15 s on 16 vCPUs (AMD EPYC).", "pydefect, finite-size charge corrections, 46 runs: 2 to 5 s each on 4 vCPUs, summing to 2.2 min.", "Its runs, timed or not, include those on the perfect crystal, and the semilocal search for the defect's structures."]}}